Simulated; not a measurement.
{"formula": "BaHgCr2O8", "space_group": "R-3", "property": "refractive index and optical absorption", "method": {"name": "r²SCAN by independent particles, moved to HSE06's gap, without excitons, local fields, phonons or spin–orbit coupling", "program": "dft", "known_error": "In our tests on 54 crystals with direct gaps over 1.2 eV, it missed the refractive index measured below the gap by 3% on average, while Abbe numbers were about a quarter too high, and absorption near the edge was often only half the measured."}, "notes": ["If p, d or f levels of Hg form a band edge, spin–orbit coupling mixes them, which can brighten a weak or forbidden transition, though not one that parity forbids.", "The chromate ion also absorbs light below this gap, by an excitation within the ion, so the gap is no edge of absorption. The onsets and the Abbe number are then too high, and the index too low.", "The onsets share the error of HSE06's gap. We have no test on chromates, and in our tests on 35 oxides of other early transition metals with wide gaps, HSE06 lay 1.0 eV above the measured edge of absorption on average.", "Coordinates of k are in the reciprocal axes of the conventional cell.", "The remaining notes are on the crystal's structure and ground state.", "The gap in r²SCAN is typically 20 to 30% too narrow, by our tests."], "values": {"refractive_index_at_long_wavelengths": 2.17, "electronic_permittivity": 4.69, "refractive_index_at_589_nm": 2.26, "refractive_index_at_589_nm_by_polarisation": {"across c": 2.28, "along c": 2.23}, "birefringence_at_long_wavelengths": 0.042, "birefringence_at_589_nm": 0.053, "abbe_number": 16, "onset_of_direct_absorption_at_1_per_μm_eV": 3.58, "onset_above_band_gap_eV": 0.07, "onset_of_direct_absorption_at_10_per_μm_eV": 3.96, "direct_absorption_at_589_nm_per_μm": 0, "efficiency_of_an_ideal_solar_cell_0.5_μm_thick_by_direct_absorption_percent": 0.9}, "structure": {"cell": {"a": 5.201, "c": 22.21}, "sites": [["Ba", "3a", 0, 0, 0], ["Hg", "3b", 0, 0, 0.5], ["Cr", "6c", 0, 0, 0.2502], ["O", "6c", 0, 0, 0.3238], ["O", "18f", 0.0193, 0.3115, 0.7717]], "relaxed_in": "r²SCAN", "starting_structure": "a calculated one from the Alexandria database"}, "ground_state": {"method": "r²SCAN", "program": "dft", "energy_above_hull_meV_per_atom": 27, "magnetic_order": "none"}, "notes_on_the_results": {"notes": ["Every transition is moved up by 1.06 eV, which makes the least direct gap 3.58 eV, as in HSE06. The band gap in HSE06 is 3.51 eV, and without phonons nothing is absorbed between the two.", "The transition across r²SCAN's least direct gap, at a point near k = (0.58, −0.38, 0.93), is weak: its Kane energy 2|p|²/m is 0.03 eV, as a mean over polarisations (0.05 across c and 0.00 along c). No transition at that point up to 3.0 eV higher has a mean Kane energy of 1 eV.", "The polarisations' onsets lie close together: their spread, from where one reaches 1 per μm to where all do, is 0.01 eV.", "Up to 11 eV, the mean ε₂, smoothed by 0.1 eV, has peaks of 6.3 at 4.4 eV, 5.4 at 5.9 eV, 6.7 at 7.5 eV and 3.1 at 9.2 eV."]}, "run_times": {"this_property": ["HSE06 single point with band energies (12 atoms, 49 k-points, bands at 5 k-points): 23 s on 16 vCPUs (Intel Xeon).", "r²SCAN single point with independent-particle optics (12 atoms, 81 k-points, 106 bands, k·p interpolation between the k-points): 62 s on 4 vCPUs (Intel Xeon).", "r²SCAN single point with independent-particle optics (12 atoms, 81 k-points, 1 k-point for the optics, 35 empty bands): 17 s on 4 vCPUs (Intel Xeon).", "Together these used 11 vCPU-minutes."]}}